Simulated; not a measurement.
{"formula": "TaNb2Mo", "space_group": "I4/mmm", "property": "orbital make-up of the electronic states", "method": {"name": "r²SCAN, with Löwdin's projections of the states", "program": "our DFT code", "known_error": "In our tests on 61 crystals, our DFT code and VASP agreed within 0.05 eV on a centre and 1 point on a share nine times in ten, but another choice of orbitals often changes a share by 10 to 60% of itself, and typically moves a centre by 0.1 eV, or by 0.3 for an early metal's d and 0.7 for a metal's p."}, "notes": ["Our DFT code projects the states on free atoms' orbitals, made orthogonal by Löwdin's method, and our own script averages over energy, so counts and shares are approximate.", "A shell's centre is the mean energy of the middle 80% of its filled states, over all its element's atoms, and its marks are the means around their 10% and 90% points. Its count includes its share of the bonds, so a formally empty shell has one too.", "Energies are from the Fermi level, and states are counted down to −17 eV. A shell may have gaps between its marks, so its centre is a mean and needn't be a level. Weight in a distant band can pull a mark far out, and the centre too.", "Densities of states are of both spins, and are converged to about 5%, except beside narrow peaks and in dips. Those at the Fermi level are averaged over about 0.1 eV, so beside a steep edge they take in its tail.", "The rest of the states lies in shells that aren't named, such as most elements' outer s, or in no orbital, as between the atoms. Most metals' empty p shells aren't projected on, so their neighbours' counts and shares take in part of that weight.", "These states are calculated without spin–orbit coupling, which would split Ta 5d."], "values": {"filled_shells": {"Ta 5d": {"electrons_per_atom": 3.9, "centre_eV": -1.82, "lower_mark_eV": -3.5, "upper_mark_eV": -0.3}, "Nb 4d": {"electrons_per_atom": 4.2, "centre_eV": -1.76, "lower_mark_eV": -3.6, "upper_mark_eV": -0.3}, "Mo 4d": {"electrons_per_atom": 5.3, "centre_eV": -1.92, "lower_mark_eV": -3.7, "upper_mark_eV": -0.4}}, "states_at_the_fermi_level_per_eV_per_atom": 1.07, "mean_states_per_eV_per_atom_in_ranges_from_the_fermi_level": {"−1.5 to 0 eV": 1.35, "−0.3 to 0 eV": 1.35, "0 to 0.3 eV": 0.8, "0 to 1.5 eV": 0.53}, "shares_at_the_fermi_level_percent": {"Nb 4d": 45, "Mo 4d": 21, "Ta 5d": 19, "the rest": 14}, "states_at_the_fermi_level_per_eV_per_atom_of_its_element": {"Ta 5d": 0.83, "Nb 4d": 0.97, "Mo 4d": 0.91}}, "structure": {"cell": {"a": 4.588, "c": 13.17}, "sites": [["Ta", "4e", 0, 0, 0.1293], ["Nb", "4c", 0, 0.5, 0], ["Nb", "4e", 0, 0, 0.3698], ["Mo", "4d", 0, 0.5, 0.25]], "relaxed_in": "r²SCAN", "starting_structure": "a calculated one from the Alexandria database"}, "ground_state": {"method": "r²SCAN", "program": "our DFT code", "energy_above_hull_meV_per_atom": 21, "magnetic_order": "none"}, "notes_on_the_results": {"notes": ["Within 1.5 eV of the Fermi level the density of states, per eV and atom and averaged over about 0.1 eV, is highest (1.80) at −0.45 eV. It stays above half of that from −2.08 to +0.08 eV, which reaches beyond those 1.5 eV. Within 1.5 eV of the Fermi level it is lowest (0.40) at the upper end of that range."]}, "run_times": {"this_property": ["Our DFT code, r²SCAN single point with density of states (8 atoms, 8×8×8 k-mesh, 15×15×15 k-mesh for the density of states): 19 s on 16 vCPUs (Intel Xeon)."]}}